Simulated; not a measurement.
{"formula": "Y2Pd2B2CN", "space_group": "P4mm", "property": "electric field gradients and quadrupole couplings", "method": {"name": "r²SCAN", "program": "dft", "known_error": "In our tests on 74 crystals, 83 quadrupole couplings of various elements lay typically 10% from the measured ones, and within 25% four times in five, though small ones can be far off."}, "notes": ["The gradients are for atoms at rest. Vzz is the tensor's principal value of largest size. A coupling is the size of eQVzz/h, for the isotope's tabulated quadrupole moment Q (Stone, IAEA, INDC(NDS)-0833, 2021). A site's number counts its element's sites in the structure's order."], "caution": "Some of these results are doubtful; see the notes after them.", "values": {"sites": {"Y1": {"Vzz_1e21_V_per_m2": -12.3, "asymmetry": 0.0}, "Y2": {"Vzz_1e21_V_per_m2": 0.35, "asymmetry": 0.0}, "Pd": {"Vzz_1e21_V_per_m2": null}, "B1": {"Vzz_1e21_V_per_m2": -2.26, "asymmetry": 0.0, "Vzz_axis": "along c (towards a neighbouring C)", "isotope": "11B", "quadrupole_coupling_size_MHz": 2.21, "highest_NQR_line_MHz": 1.11}, "B2": {"Vzz_1e21_V_per_m2": -2.13, "asymmetry": 0.0, "Vzz_axis": "along c (towards a neighbouring N)", "isotope": "11B", "quadrupole_coupling_size_MHz": 2.09, "highest_NQR_line_MHz": 1.05}, "C": {"Vzz_1e21_V_per_m2": -2.88, "asymmetry": 0.0}, "N": {"Vzz_1e21_V_per_m2": -2.98, "asymmetry": 0.0, "isotope": "14N", "quadrupole_coupling_size_MHz": 1.47, "highest_NQR_line_MHz": 1.11}}}, "structure": {"cell": {"a": 3.713, "c": 7.7}, "sites": [["Y", "1a", 0, 0, 0], ["Y", "1b", 0.5, 0.5, 0.3202], ["Pd", "2c", 0.5, 0, 0.6673], ["B", "1a", 0, 0, 0.4952], ["B", "1b", 0.5, 0.5, 0.8332], ["C", "1a", 0, 0, 0.3041], ["N", "1b", 0.5, 0.5, 0.0169]], "relaxed_in": "r²SCAN", "starting_structure": "a calculated one from the Open Quantum Materials Database"}, "ground_state": {"method": "r²SCAN", "program": "dft", "energy_above_hull_meV_per_atom": 73, "magnetic_order": "none"}, "notes_on_the_results": {"notes": ["In 10²¹ V/m², Vzz comes out as +11.5 (asymmetry 0.11) at Pd. That isn't given as a value, since it's what is left of large parts that cancel, on which our codes have disagreed.", "By Löwdin's projections, B1's p orbital along the axis of Vzz holds 0.97 electrons, and the two across it 0.79 each on average; B2's p orbital along the axis of Vzz holds 0.88 electrons, and the two across it 0.77 each on average. These counts move charge from anions to cations, so they compare only between sites with like neighbours, and to about 0.03 electron. In our tests an imbalance of under 0.2 electron followed the gradient poorly.", "At Y1, Y2, C and N, a coarser mesh of k-points may change the gradient by up to a quarter, or by 0.04 × 10²¹ V/m² where it is small."]}, "run_times": {"this_property": ["r²SCAN single point with electric field gradients (8 atoms, 3,584 k-points): 10 s on 16 vCPUs (AMD EPYC).", "r²SCAN single point with electric field gradients (8 atoms, 1,728 k-points): 41 s on 4 vCPUs (Intel Xeon).", "r²SCAN single point (8 atoms, 800 k-points): 27 s on 4 vCPUs (Intel Xeon).", "Together these used 7.2 vCPU-minutes."]}}